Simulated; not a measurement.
{"formula": "Sc3SiSe2", "space_group": "C2/c", "property": "shifts of the vibrations at Γ with pressure", "method": {"name": "harmonic modes at Γ, from force constants by perturbation theory in r²SCAN, in cells with 2% less and more volume, with the shape and atoms relaxed", "program": "The DFT code, with our own scripts for the modes and their slopes", "known_error": "In our only test on a metal, Sb, the slope was nearly twice the measured one, while in 14 insulators without moments, half of 62 measured slopes, all under 10 cm⁻¹ per GPa, were met within 0.4."}, "notes": ["A Grüneisen parameter is −d ln ν/d ln V, and a slope is that times the frequency over the bulk modulus, both at zero pressure and 0 K.", "In our tests, two codes' Grüneisen parameters differed by up to 0.15 for lines above 170 cm⁻¹, and mostly by up to 0.4 for those from 90 to 150, and none under 90 was compared. For a line near 90 cm⁻¹ that pressure softens fast, they were −5.9 and −4.4.", "In our tests on 20 non-magnetic metals in r²SCAN, 1.5 times the k-points along each axis changed the highest line's Grüneisen parameter by 3% or less in 18, and by 10 and 14% in the other two.", "The cell's angles change too, so the axes' changes needn't add up to the volume's.", "The k-points can move a metal's low modes far: in our tests a denser mesh raised one by half in one metal, and made a large imaginary one real in another."], "caution": "Some of these results are doubtful; see the notes after them.", "structure": {"cell": {"a": 6.743, "b": 11.587, "c": 6.688, "beta": 109.72}, "sites": [["Sc", "4c", 0.25, 0.25, 0], ["Sc", "8f", 0.2329, 0.0778, 0.4995], ["Si", "4e", 0, 0.9133, 0.25], ["Se", "4e", 0, 0.2538, 0.25], ["Se", "4e", 0, 0.5826, 0.25]], "relaxed_in": "r²SCAN", "starting_structure": "a calculated one from the Alexandria database"}, "values": {"highest_mode_slope_cm-1_per_GPa": 4.8, "highest_mode_gruneisen_parameter": 1.15, "least_gruneisen_parameter_of_modes_from_50_cm-1": 0.1, "modes": [{"frequency_cm-1": 115, "symmetry": "Bu", "allowed_in": "infrared", "gruneisen_parameter": 0.1, "slope_cm-1_per_GPa": 0.2, "kinetic_energy_and_motion": "Se 59%, Sc 39%"}, {"frequency_cm-1": 120, "symmetry": "Bg", "allowed_in": "Raman", "gruneisen_parameter": 0.2, "slope_cm-1_per_GPa": 0.3, "kinetic_energy_and_motion": "Se 56%, Sc 38%"}, {"frequency_cm-1": 128, "symmetry": "Bg", "allowed_in": "Raman", "gruneisen_parameter": 0.6, "slope_cm-1_per_GPa": 0.9, "kinetic_energy_and_motion": "Se 62%, Sc 37%"}, {"frequency_cm-1": 134, "symmetry": "Ag", "allowed_in": "Raman", "gruneisen_parameter": 0.6, "slope_cm-1_per_GPa": 0.9, "kinetic_energy_and_motion": "Se 70%, Sc 29%"}, {"frequency_cm-1": 136, "symmetry": "Bu", "allowed_in": "infrared", "gruneisen_parameter": 0.9, "slope_cm-1_per_GPa": 1.5, "kinetic_energy_and_motion": "Se 57%, Sc 40%"}, {"frequency_cm-1": 140, "symmetry": "Au", "allowed_in": "infrared", "gruneisen_parameter": 0.8, "slope_cm-1_per_GPa": 1.2, "kinetic_energy_and_motion": "Sc 49%, Se 44%"}, {"frequency_cm-1": 155, "symmetry": "Bg", "allowed_in": "Raman", "gruneisen_parameter": 1.6, "slope_cm-1_per_GPa": 3.0, "kinetic_energy_and_motion": "Se 71%, Sc 25%"}, {"frequency_cm-1": 156, "symmetry": "Bu", "allowed_in": "infrared", "gruneisen_parameter": 1.5, "slope_cm-1_per_GPa": 2.8, "kinetic_energy_and_motion": "Sc 57%, Se 32%"}, {"frequency_cm-1": 160, "symmetry": "Ag", "allowed_in": "Raman", "gruneisen_parameter": 1.6, "slope_cm-1_per_GPa": 3.1, "kinetic_energy_and_motion": "Se 94%"}, {"frequency_cm-1": 167, "symmetry": "Bg", "allowed_in": "Raman", "gruneisen_parameter": 2.2, "slope_cm-1_per_GPa": 4.4, "kinetic_energy_and_motion": "Se 51%, Sc 41%"}, {"frequency_cm-1": 170, "symmetry": "Bg", "allowed_in": "Raman", "gruneisen_parameter": 2.2, "slope_cm-1_per_GPa": 4.5, "kinetic_energy_and_motion": "Se 73%, Sc 23%; stretches Sc–Se"}, {"frequency_cm-1": 173, "symmetry": "Au", "allowed_in": "infrared", "gruneisen_parameter": 1.36, "slope_cm-1_per_GPa": 2.8, "kinetic_energy_and_motion": "Se 57%, Sc 37%"}, {"frequency_cm-1": 174, "symmetry": "Bu", "allowed_in": "infrared", "gruneisen_parameter": 2.62, "slope_cm-1_per_GPa": 5.5, "kinetic_energy_and_motion": "Se 52%, Sc 39%; stretches Sc–Se"}, {"frequency_cm-1": 184, "symmetry": "Bu", "allowed_in": "infrared", "gruneisen_parameter": 2.21, "slope_cm-1_per_GPa": 4.9, "kinetic_energy_and_motion": "Sc 82%, Se 18%; stretches Sc–Se"}, {"frequency_cm-1": 188, "symmetry": "Au", "allowed_in": "infrared", "gruneisen_parameter": 1.99, "slope_cm-1_per_GPa": 4.5, "kinetic_energy_and_motion": "Sc 96%; stretches Sc–Se"}, {"frequency_cm-1": 190, "symmetry": "Ag", "allowed_in": "Raman", "gruneisen_parameter": 1.91, "slope_cm-1_per_GPa": 4.3, "kinetic_energy_and_motion": "Sc 80%"}, {"frequency_cm-1": 197, "symmetry": "Bu", "allowed_in": "infrared", "gruneisen_parameter": 2.13, "slope_cm-1_per_GPa": 5.0, "kinetic_energy_and_motion": "Sc 93%"}, {"frequency_cm-1": 198, "symmetry": "Bg", "allowed_in": "Raman", "gruneisen_parameter": 1.95, "slope_cm-1_per_GPa": 4.6, "kinetic_energy_and_motion": "Sc 50%, Se 47%; stretches Sc–Se"}, {"frequency_cm-1": 204, "symmetry": "Au", "allowed_in": "infrared", "gruneisen_parameter": 1.84, "slope_cm-1_per_GPa": 4.5, "kinetic_energy_and_motion": "Sc 93%; stretches Sc–Se"}, {"frequency_cm-1": 209, "symmetry": "Bg", "allowed_in": "Raman", "gruneisen_parameter": 2.41, "slope_cm-1_per_GPa": 6.0, "kinetic_energy_and_motion": "Sc 60%, Se 38%; stretches Sc–Se"}, {"frequency_cm-1": 213, "symmetry": "Ag", "allowed_in": "Raman", "gruneisen_parameter": 1.42, "slope_cm-1_per_GPa": 3.6, "kinetic_energy_and_motion": "Sc 92%"}, {"frequency_cm-1": 226, "symmetry": "Bu", "allowed_in": "infrared", "gruneisen_parameter": 2.65, "slope_cm-1_per_GPa": 7.2, "kinetic_energy_and_motion": "Sc 62%, Se 37%; stretches Sc–Se"}, {"frequency_cm-1": 228, "symmetry": "Bu", "allowed_in": "infrared", "gruneisen_parameter": 2.22, "slope_cm-1_per_GPa": 6.1, "kinetic_energy_and_motion": "Sc 59%, Se 40%; stretches Sc–Se"}, {"frequency_cm-1": 229, "symmetry": "Au", "allowed_in": "infrared", "gruneisen_parameter": 1.99, "slope_cm-1_per_GPa": 5.4, "kinetic_energy_and_motion": "Sc 79%, Se 21%; stretches Sc–Se"}, {"frequency_cm-1": 232, "symmetry": "Ag", "allowed_in": "Raman", "gruneisen_parameter": 1.94, "slope_cm-1_per_GPa": 5.4, "kinetic_energy_and_motion": "Sc 81%, Se 19%; stretches Sc–Se"}, {"frequency_cm-1": 235, "symmetry": "Au", "allowed_in": "infrared", "gruneisen_parameter": 1.95, "slope_cm-1_per_GPa": 5.5, "kinetic_energy_and_motion": "Sc 80%, Se 20%; stretches Sc–Se"}, {"frequency_cm-1": 255, "symmetry": "Au", "allowed_in": "infrared", "gruneisen_parameter": 1.27, "slope_cm-1_per_GPa": 3.9, "kinetic_energy_and_motion": "Sc 99%"}, {"frequency_cm-1": 320, "symmetry": "Bg", "allowed_in": "Raman", "gruneisen_parameter": 1.19, "slope_cm-1_per_GPa": 4.6, "kinetic_energy_and_motion": "Si 89%; stretches Sc–Si"}, {"frequency_cm-1": 326, "symmetry": "Ag", "allowed_in": "Raman", "gruneisen_parameter": 1.15, "slope_cm-1_per_GPa": 4.5, "kinetic_energy_and_motion": "Si 87%; stretches Sc–Si"}, {"frequency_cm-1": 336, "symmetry": "Bu", "allowed_in": "infrared", "gruneisen_parameter": 1.27, "slope_cm-1_per_GPa": 5.1, "kinetic_energy_and_motion": "Si 75%, Sc 24%; stretches Sc–Si"}, {"frequency_cm-1": 339, "symmetry": "Au", "allowed_in": "infrared", "gruneisen_parameter": 1.33, "slope_cm-1_per_GPa": 5.4, "kinetic_energy_and_motion": "Si 75%, Sc 25%; stretches Sc–Si"}, {"frequency_cm-1": 347, "symmetry": "Bg", "allowed_in": "Raman", "gruneisen_parameter": 1.08, "slope_cm-1_per_GPa": 4.5, "kinetic_energy_and_motion": "Si 84%, Sc 16%; stretches Sc–Si"}, {"frequency_cm-1": 351, "symmetry": "Bu", "allowed_in": "infrared", "gruneisen_parameter": 1.15, "slope_cm-1_per_GPa": 4.8, "kinetic_energy_and_motion": "Si 79%, Sc 20%; stretches Sc–Si"}], "bulk_modulus_GPa": 84, "percent_change_of_axes_for_1_percent_of_volume": {"a": 0.34, "b": 0.32, "c": 0.35}}, "ground_state": {"method": "r²SCAN", "program": "dft", "energy_above_hull_meV_per_atom": 0, "magnetic_order": "none"}, "notes_on_the_results": {"notes": ["If it's really a metal, free electrons largely hide the infrared lines.", "A separate calculation of its harmonic spectrum, by frozen waves, found no imaginary mode at its own wavevectors."]}, "run_times": {"this_property": ["r²SCAN relaxation in a fixed cell, 7 runs (12 atoms, 448 k-points): from 11 s (1 step) to 81 s (3 steps) on 16 vCPUs, summing to 5.8 min.", "r²SCAN DFPT Γ-point phonons with their ground state, 3 runs (12 atoms, 448 k-points): 56 to 75 min each on 16 vCPUs (Intel Xeon), summing to 3.2 h.", "Together these used 53 vCPU-hours."]}}